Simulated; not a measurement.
{"formula": "Sr4Pd2Ag", "space_group": "Cm", "property": "Bader charges", "method": {"name": "r²SCAN, with Bader's analysis of the density", "program": "our DFT code", "known_error": "In our tests on over 100 crystals, our DFT code's and VASP's mean charges of an element differed by 0.01 e in the median, and by about 0.3 e at most, in perchlorates, where our DFT code's match a calculation with all the electrons."}, "notes": ["Sites are numbered by element in the order of the structure's list, and are given only where an element's atoms differ by 0.05 e or more.", "A Bader charge is not an oxidation state: in a salt it's usually smaller, and in an alloy it also counts how the atoms share the space.", "Our own script averages the atoms' charges, and gives any maximum of the density on a bond between two like atoms of a non-metal or metalloid to those atoms.", "Electrons between the atoms, as in an electride, count as an atom's unless the density has a maximum there."], "values": {"mean_charges_e": {"Sr": 1.2, "Pd": -1.7, "Ag": -1.39}, "charges_of_unlike_sites_e": {"Sr1": 1.2, "Sr2": 1.16, "Sr3": 1.22, "Sr4": 1.19, "Sr5": 1.27, "Sr6": 1.13, "Pd1": -1.98, "Pd2": -1.5, "Pd3": -1.66, "Ag1": -1.64, "Ag2": -1.13}, "mean_basin_volumes_Å3": {"Sr": 25.4, "Pd": 41.2, "Ag": 44.1}}, "structure": {"cell": {"a": 12.378, "b": 9.363, "c": 8.331, "beta": 109.02}, "sites": [["Sr", "2a", 0, 0, 0], ["Sr", "2a", 0.0075, 0, 0.517], ["Sr", "2a", 0.489, 0, 0.9981], ["Sr", "2a", 0.499, 0, 0.5111], ["Sr", "4b", 0.2205, 0.2398, 0.8658], ["Sr", "4b", 0.2383, 0.2366, 0.3721], ["Pd", "2a", 0.2761, 0, 0.1419], ["Pd", "2a", 0.2888, 0, 0.6499], ["Pd", "4b", 0.4363, 0.2513, 0.7228], ["Ag", "2a", 0.7819, 0, 0.1481], ["Ag", "2a", 0.7903, 0, 0.6492]], "relaxed_in": "r²SCAN", "starting_structure": "a calculated one from the Alexandria database"}, "ground_state": {"method": "r²SCAN", "program": "our DFT code", "energy_above_hull_meV_per_atom": 29, "magnetic_order": "none"}, "run_times": {"this_property": ["Our DFT code, r²SCAN single point with Bader charges (14 atoms, 192 k-points): 51 s on 16 vCPUs (AMD EPYC)."]}}